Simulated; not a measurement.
{"formula": "C9H6FNO2", "space_group": "P2_1/c", "property": "effective masses", "method": {"name": "r²SCAN+rVV10 without spin–orbit coupling or phonons, as the bare bands' conductivity masses, averaged over each edge's carriers at 300 K", "program": "The DFT code and BoltzTraP2 26.3.1", "known_error": "We have no test on crystals of molecules or on bands as narrow as its electrons', whose masses depend strongly on the functional, and whose real carriers often hop as small polarons."}, "notes": ["A carrier's mass is the harmonic mean over directions.", "The distance to the next band is the least at one k-point, among the states within 0.1 eV of the edge.", "A density-of-states mass gives the effective density of states at 300 K, and can lie under the conductivity mass where a band isn't parabolic.", "Values are capped at 50 mₑ. A heavier mass is only rough, and the interpolation's noise can make it far too light.", "Coordinates of k are in the reciprocal axes of the conventional cell.", "The remaining notes are on the crystal's structure and ground state.", "In a crystal of molecules, the gap in r²SCAN+rVV10 was typically 35 to 45% narrower than by G₀W₀ in our tests."], "caution": "Some of these results are doubtful; see the notes after them.", "structure": {"cell": {"a": 4.297, "b": 10.705, "c": 15.802, "beta": 98.39}, "sites": [["C", "4e", 0.0051, 0.0291, 0.2079], ["C", "4e", 0.0743, 0.6223, 0.4355], ["C", "4e", 0.1389, 0.5335, 0.3759], ["C", "4e", 0.15, 0.2131, 0.0891], ["C", "4e", 0.2351, 0.1195, 0.2331], ["C", "4e", 0.3015, 0.2099, 0.173], ["C", "4e", 0.3867, 0.7521, 0.2046], ["C", "4e", 0.4366, 0.1483, 0.3115], ["C", "4e", 0.4654, 0.0826, 0.3912], ["H", "4e", 0.0656, 0.0398, 0.7485], ["H", "4e", 0.2053, 0.2168, 0.5442], ["H", "4e", 0.204, 0.6195, 0.4994], ["H", "4e", 0.2079, 0.6995, 0.662], ["H", "4e", 0.3363, 0.5831, -0.0086], ["H", "4e", 0.3713, 0.64, 0.8161], ["O", "4e", 0.3204, 0.5168, 0.9003], ["O", "4e", 0.3426, 0.6337, 0.0455], ["N", "4e", 0.4675, 0.7117, 0.7863], ["F", "4e", 0.3597, 0.0539, 0.9024]], "relaxed_in": "r²SCAN+rVV10", "starting_structure": "a measured one from the Crystallography Open Database"}, "values": {"electron_mass_mₑ": 12, "electron_masses_by_direction_mₑ": {"at 23° from [101]": 8.8, "at 31° from a": 10, "along b": 29}, "electron_density_of_states_mass_mₑ": 10, "effective_density_of_conduction_states_at_300_K_per_cm3": 8.1e+20, "conduction_bottom_at": "near k = (0.06, 0.01, −0.47)", "distance_to_the_next_conduction_band_eV": 0.0, "hole_mass_mₑ": 2.6, "hole_masses_by_direction_mₑ": {"along a": 0.85, "normal to the ab plane": "over 50", "along b": "over 50"}, "hole_density_of_states_mass_mₑ": 7.2, "effective_density_of_valence_states_at_300_K_per_cm3": 4.8e+20, "valence_top_at": "zone-boundary point k = (0.5, 0, 0)", "distance_to_the_next_valence_band_eV": 0.0}, "ground_state": {"method": "r²SCAN+rVV10", "program": "dft", "energy_above_hull_meV_per_atom": 229, "magnetic_order": "none"}, "notes_on_the_results": {"notes": ["Holes, whose edge lies at the zone-boundary point k = (0.5, 0, 0): 0.85 mₑ along a, 950 normal to the ab plane and 1200 along b, with a harmonic mean of 2.56. Their density-of-states mass, with all bands and valleys, is 7.17 mₑ. At the edge's own wavevector, the next band lies 0.01 eV lower. Among the states within 0.1 eV of the edge, that vertical distance falls to zero.", "HSE06 puts the valence top at zone-boundary point k = (0.5, 0.5, 0), so the holes' masses may differ from these.", "The remaining notes are on the crystal's structure and ground state.", "Its volume ends 8% smaller than in the measured structure from which it began. The calculation leaves out thermal and zero-point expansion."]}, "run_times": {"this_property": ["r²SCAN+rVV10 single point with band energies, 6 runs (76 atoms, 20 k-points): from 14 s (bands at 2 k-points) to 2.3 min (bands at 320 k-points) on 16 vCPUs (Intel Xeon), summing to 6.0 min.", "BoltzTraP2, band interpolation and Boltzmann transport (76 atoms, 14 bands, 450 irreducible k-points): 5 s on 4 vCPUs (Intel Xeon).", "Together these used 96 vCPU-minutes."]}}